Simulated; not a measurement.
{"material": "amorphous Hf₀.₆Be₀.₄O₁.₆ on GaN", "family": "amorphous insulators on GaN and silicon carbide", "design": {"channel": "GaN", "host": "Hf", "guest": "Be", "share": 0.4, "nitrogen": 0}, "what": "one periodic stack of amorphous Hf₀.₆Be₀.₄O₁.₆ and GaN(0001), with two interfaces", "formula": "Be18Ga120Hf27H18N120O81", "method": "Quenched from the melt with the learned potential PET-MAD, and partly relaxed in r²SCAN with the channel's inner planes held. The barriers use this stack's line-up, HSE06 edges for the channel, and dielectric-dependent PBE0 edges for the vibrating glass. The channel is two mirrored halves, whose backs are capped with hydrogen and face each other across a gap.", "check_against_measurements": {"summary": "Barriers for holes were compared with 18 photoemission values from three groups, mostly of simple oxides on GaN. A change of insulator within one group's values was 0.63 eV off, against 1.03 eV for predicting no change, but among the metal oxides alone it was hardly better than predicting no change. Barriers for electrons failed the same check (1.6 eV off, no better than no change), and oxynitrides, the interface's own dipole and the other properties are unchecked.", "properties": {"barrier for holes": {"bar": "missed, with an error in a change of 0.63 eV, where 0.5 was allowed and predicting no change gives 1.03", "least_change_taken_as_resolved": "0.65 eV"}}, "failed": {"barrier for electrons": "an error in a change of 1.63 eV, against a bar of 0.50 and 1.60 for predicting no change"}}, "known_limit": "Against 12 measured cases on GaN and SiC, ten of this method's conduction edges were within about 0.8 eV, as often high as low. MgO's was about 3 eV too low, and that of an oxide of Al and Ti 1.5 eV too high. So a change in the barrier for electrons between insulators was no better than predicting none.", "caveats": ["By our own rule, a cell is partly crystallised if its cations' strongest Bragg peak is over half a perfect crystal's. Glassy ones have 0.15 to 0.4 of it, and some lie between.", "The hybrid's gaps of these glasses can miss those of real films by about 2 eV either way. Silica's is 9.9 eV against a measured 8.9 (Afanas'ev and Stesmans, 2000), and MgO's barriers on GaN are 2.3 eV for holes and 0.1 for electrons, against a measured 1.2 and 2.8 (Supardan and colleagues, 2019)."], "against_photoemission": "This very pair wasn't compared. In the check's HfO₂ on GaN, the barrier for holes is 0.31 eV above the median of 2 series of measurements (whose values span 1.3 eV). This design may miss by another amount.", "quench_ps": 13.8, "partly_crystallised": false, "strongest_bragg_peak_of_the_cations": 0.199, "barriers_ev": {"electrons": 1.986, "holes": 1.184}, "r2scan_gap_at_one_k_point_ev": 2.378, "largest_force_left_ev_angstrom": 0.071, "structure_from_learned_potential": {"lattice_angstrom": [[9.567, 5.524, 0.0], [-9.567, 5.524, 0.0], [0.0, 0.0, 44.149]], "sites_fractional": [["Ga", 0.0022, 0.4984, 0.6342], ["Ga", 0.1629, 0.8292, 0.6338], ["Ga", 0.0023, 0.9991, 0.6348], ["Ga", 0.1632, 0.3325, 0.6348], ["Ga", 0.3332, 0.6685, 0.6358], ["Ga", 0.3351, 0.1657, 0.6337], ["Ga", 0.5067, 0.4961, 0.6395], ["Ga", 0.6625, 0.8301, 0.6369], ["Ga", 0.5044, 0.0028, 0.6359], ["Ga", 0.676, 0.3369, 0.6351], ["Ga", 0.8356, 0.6738, 0.6358], ["Ga", 0.8343, 0.1665, 0.634], ["N", 0.1681, 0.6653, 0.6198], ["N", 0.3343, 0.9968, 0.6217], ["N", 0.1681, 0.1682, 0.6204], ["N", 0.338, 0.4999, 0.6244], ["N", 0.5005, 0.8342, 0.6213], ["N", 0.5047, 0.3332, 0.6216], ["N", 0.6635, 0.6643, 0.6219], ["N", 0.8319, 0.9962, 0.6223], ["N", 0.6681, 0.1676, 0.6202], ["N", 0.839, 0.5077, 0.6214], ["N", 0.0008, 0.8351, 0.6192], ["N", 0.9997, 0.3321, 0.6191], ["Ga", 0.1669, 0.6664, 0.5762], ["Ga", 0.3337, 0.9993, 0.5768], ["Ga", 0.1664, 0.1667, 0.5764], ["Ga", 0.3349, 0.5002, 0.578], ["Ga", 0.5004, 0.8336, 0.577], ["Ga", 0.5011, 0.3343, 0.5771], ["Ga", 0.6659, 0.666, 0.5775], ["Ga", 0.8329, 0.9989, 0.5772], ["Ga", 0.6666, 0.1668, 0.5764], ["Ga", 0.8344, 0.5016, 0.5769], ["Ga", 0.9998, 0.8333, 0.576], ["Ga", 0.0, 0.3332, 0.5758], ["N", 0.0, 0.5, 0.5622], ["N", 0.1667, 0.8333, 0.5622], ["N", 0.0, 0.0, 0.5622], ["N", 0.1667, 0.3333, 0.5622], ["N", 0.3333, 0.6667, 0.5622], ["N", 0.3333, 0.1667, 0.5622], ["N", 0.5, 0.5, 0.5622], ["N", 0.6667, 0.8333, 0.5622], ["N", 0.5, 0.0, 0.5622], ["N", 0.6667, 0.3333, 0.5622], ["N", 0.8333, 0.6667, 0.5622], ["N", 0.8333, 0.1667, 0.5622], ["Ga", 0.0, 0.5, 0.5179], ["Ga", 0.1667, 0.8333, 0.5179], ["Ga", 0.0, 0.0, 0.5179], ["Ga", 0.1667, 0.3333, 0.5179], ["Ga", 0.3333, 0.6667, 0.5179], ["Ga", 0.3333, 0.1667, 0.5179], ["Ga", 0.5, 0.5, 0.5179], ["Ga", 0.6667, 0.8333, 0.5179], ["Ga", 0.5, 0.0, 0.5179], ["Ga", 0.6667, 0.3333, 0.5179], ["Ga", 0.8333, 0.6667, 0.5179], ["Ga", 0.8333, 0.1667, 0.5179], ["N", 0.1667, 0.6667, 0.5034], ["N", 0.3333, 1.0, 0.5034], ["N", 0.1667, 0.1667, 0.5034], ["N", 0.3333, 0.5, 0.5034], ["N", 0.5, 0.8333, 0.5034], ["N", 0.5, 0.3333, 0.5034], ["N", 0.6667, 0.6667, 0.5034], ["N", 0.8333, 1.0, 0.5034], ["N", 0.6667, 0.1667, 0.5034], ["N", 0.8333, 0.5, 0.5034], ["N", 0.0, 0.8333, 0.5034], ["N", 1.0, 0.3333, 0.5034], ["Ga", 0.1667, 0.6667, 0.459], ["Ga", 0.3333, 1.0, 0.459], ["Ga", 0.1667, 0.1667, 0.459], ["Ga", 0.3333, 0.5, 0.459], ["Ga", 0.5, 0.8333, 0.459], ["Ga", 0.5, 0.3333, 0.459], ["Ga", 0.6667, 0.6667, 0.459], ["Ga", 0.8333, 1.0, 0.459], ["Ga", 0.6667, 0.1667, 0.459], ["Ga", 0.8333, 0.5, 0.459], ["Ga", 0.0, 0.8333, 0.459], ["Ga", 1.0, 0.3333, 0.459], ["N", 0.0, 0.5, 0.4445], ["N", 0.1667, 0.8333, 0.4445], ["N", 0.0, 0.0, 0.4445], ["N", 0.1667, 0.3333, 0.4445], ["N", 0.3333, 0.6667, 0.4445], ["N", 0.3333, 0.1667, 0.4445], ["N", 0.5, 0.5, 0.4445], ["N", 0.6667, 0.8333, 0.4445], ["N", 0.5, 0.0, 0.4445], ["N", 0.6667, 0.3333, 0.4445], ["N", 0.8333, 0.6667, 0.4445], ["N", 0.8333, 0.1667, 0.4445], ["Ga", 0.0, 0.5, 0.4002], ["Ga", 0.1667, 0.8333, 0.4002], ["Ga", 0.0, 0.0, 0.4002], ["Ga", 0.1667, 0.3333, 0.4002], ["Ga", 0.3333, 0.6667, 0.4002], ["Ga", 0.3333, 0.1667, 0.4002], ["Ga", 0.5, 0.5, 0.4002], ["Ga", 0.6667, 0.8333, 0.4002], ["Ga", 0.5, 0.0, 0.4002], ["Ga", 0.6667, 0.3333, 0.4002], ["Ga", 0.8333, 0.6667, 0.4002], ["Ga", 0.8333, 0.1667, 0.4002], ["N", 0.1667, 0.6667, 0.3857], ["N", 0.3333, 1.0, 0.3857], ["N", 0.1667, 0.1667, 0.3857], ["N", 0.3333, 0.5, 0.3857], ["N", 0.5, 0.8333, 0.3857], ["N", 0.5, 0.3333, 0.3857], ["N", 0.6667, 0.6667, 0.3857], ["N", 0.8333, 1.0, 0.3857], ["N", 0.6667, 0.1667, 0.3857], ["N", 0.8333, 0.5, 0.3857], ["N", 0.0, 0.8333, 0.3857], ["N", 1.0, 0.3333, 0.3857], ["H", 0.3333, 1.0, 0.3626], ["H", 0.1667, 0.1667, 0.3626], ["H", 0.3333, 0.5, 0.3626], ["H", 0.5, 0.8333, 0.3626], ["H", 0.6667, 0.6667, 0.3626], ["H", 0.6667, 0.1667, 0.3626], ["H", 0.8333, 0.5, 0.3626], ["H", 0.0, 0.8333, 0.3626], ["H", 1.0, 0.3333, 0.3626], ["Ga", 0.9991, 0.4965, 0.9994], ["Ga", 0.1675, 0.8312, 0.0004], ["Ga", 0.0089, 0.0017, 0.0024], ["Ga", 0.1671, 0.331, 0.0053], ["Ga", 0.326, 0.6582, 0.9998], ["Ga", 0.3283, 0.1685, 0.999], ["Ga", 0.5096, 0.504, 0.9983], ["Ga", 0.6683, 0.8335, 0.9985], ["Ga", 0.4987, 0.0066, 0.9973], ["Ga", 0.6657, 0.3323, 0.0014], ["Ga", 0.8368, 0.6685, 0.0033], ["Ga", 0.8335, 0.1692, 0.0004], ["N", 0.1636, 0.6631, 0.0154], ["N", 0.332, 0.0023, 0.0134], ["N", 0.1694, 0.1673, 0.0175], ["N", 0.3412, 0.501, 0.0143], ["N", 0.4974, 0.8342, 0.0111], ["N", 0.4993, 0.3342, 0.014], ["N", 0.6694, 0.6711, 0.0152], ["N", 0.8362, 0.0004, 0.013], ["N", 0.6645, 0.1654, 0.0148], ["N", 0.8337, 0.4979, 0.0149], ["N", 0.0032, 0.8322, 0.0164], ["N", 0.9978, 0.3321, 0.0161], ["Ga", 0.1658, 0.6659, 0.0589], ["Ga", 0.3334, 0.0007, 0.058], ["Ga", 0.1677, 0.1663, 0.0604], ["Ga", 0.3359, 0.5012, 0.0588], ["Ga", 0.4996, 0.834, 0.0573], ["Ga", 0.4994, 0.3336, 0.0584], ["Ga", 0.6664, 0.6673, 0.059], ["Ga", 0.8336, 0.9999, 0.0582], ["Ga", 0.6659, 0.1662, 0.0588], ["Ga", 0.8339, 0.4993, 0.059], ["Ga", 0.001, 0.8331, 0.0598], ["Ga", 0.9988, 0.3333, 0.0596], ["N", 0.0, 0.5, 0.0733], ["N", 0.1667, 0.8333, 0.0733], ["N", 0.0, 0.0, 0.0733], ["N", 0.1667, 0.3333, 0.0733], ["N", 0.3333, 0.6667, 0.0733], ["N", 0.3333, 0.1667, 0.0733], ["N", 0.5, 0.5, 0.0733], ["N", 0.6667, 0.8333, 0.0733], ["N", 0.5, 0.0, 0.0733], ["N", 0.6667, 0.3333, 0.0733], ["N", 0.8333, 0.6667, 0.0733], ["N", 0.8333, 0.1667, 0.0733], ["Ga", 0.0, 0.5, 0.1177], ["Ga", 0.1667, 0.8333, 0.1177], ["Ga", 0.0, 0.0, 0.1177], ["Ga", 0.1667, 0.3333, 0.1177], ["Ga", 0.3333, 0.6667, 0.1177], ["Ga", 0.3333, 0.1667, 0.1177], ["Ga", 0.5, 0.5, 0.1177], ["Ga", 0.6667, 0.8333, 0.1177], ["Ga", 0.5, 0.0, 0.1177], ["Ga", 0.6667, 0.3333, 0.1177], ["Ga", 0.8333, 0.6667, 0.1177], ["Ga", 0.8333, 0.1667, 0.1177], ["N", 0.1667, 0.6667, 0.1322], ["N", 0.3333, 1.0, 0.1322], ["N", 0.1667, 0.1667, 0.1322], ["N", 0.3333, 0.5, 0.1322], ["N", 0.5, 0.8333, 0.1322], ["N", 0.5, 0.3333, 0.1322], ["N", 0.6667, 0.6667, 0.1322], ["N", 0.8333, 1.0, 0.1322], ["N", 0.6667, 0.1667, 0.1322], ["N", 0.8333, 0.5, 0.1322], ["N", 0.0, 0.8333, 0.1322], ["N", 1.0, 0.3333, 0.1322], ["Ga", 0.1667, 0.6667, 0.1765], ["Ga", 0.3333, 1.0, 0.1765], ["Ga", 0.1667, 0.1667, 0.1765], ["Ga", 0.3333, 0.5, 0.1765], ["Ga", 0.5, 0.8333, 0.1765], ["Ga", 0.5, 0.3333, 0.1765], ["Ga", 0.6667, 0.6667, 0.1765], ["Ga", 0.8333, 1.0, 0.1765], ["Ga", 0.6667, 0.1667, 0.1765], ["Ga", 0.8333, 0.5, 0.1765], ["Ga", 0.0, 0.8333, 0.1765], ["Ga", 1.0, 0.3333, 0.1765], ["N", 0.0, 0.5, 0.191], ["N", 0.1667, 0.8333, 0.191], ["N", 0.0, 0.0, 0.191], ["N", 0.1667, 0.3333, 0.191], ["N", 0.3333, 0.6667, 0.191], ["N", 0.3333, 0.1667, 0.191], ["N", 0.5, 0.5, 0.191], ["N", 0.6667, 0.8333, 0.191], ["N", 0.5, 0.0, 0.191], ["N", 0.6667, 0.3333, 0.191], ["N", 0.8333, 0.6667, 0.191], ["N", 0.8333, 0.1667, 0.191], ["Ga", 0.0, 0.5, 0.2353], ["Ga", 0.1667, 0.8333, 0.2353], ["Ga", 0.0, 0.0, 0.2353], ["Ga", 0.1667, 0.3333, 0.2353], ["Ga", 0.3333, 0.6667, 0.2353], ["Ga", 0.3333, 0.1667, 0.2353], ["Ga", 0.5, 0.5, 0.2353], ["Ga", 0.6667, 0.8333, 0.2353], ["Ga", 0.5, 0.0, 0.2353], ["Ga", 0.6667, 0.3333, 0.2353], ["Ga", 0.8333, 0.6667, 0.2353], ["Ga", 0.8333, 0.1667, 0.2353], ["N", 0.1667, 0.6667, 0.2498], ["N", 0.3333, 1.0, 0.2498], ["N", 0.1667, 0.1667, 0.2498], ["N", 0.3333, 0.5, 0.2498], ["N", 0.5, 0.8333, 0.2498], ["N", 0.5, 0.3333, 0.2498], ["N", 0.6667, 0.6667, 0.2498], ["N", 0.8333, 1.0, 0.2498], ["N", 0.6667, 0.1667, 0.2498], ["N", 0.8333, 0.5, 0.2498], ["N", 0.0, 0.8333, 0.2498], ["N", 1.0, 0.3333, 0.2498], ["H", 0.3333, 1.0, 0.2729], ["H", 0.1667, 0.1667, 0.2729], ["H", 0.3333, 0.5, 0.2729], ["H", 0.5, 0.8333, 0.2729], ["H", 0.6667, 0.6667, 0.2729], ["H", 0.6667, 0.1667, 0.2729], ["H", 0.8333, 0.5, 0.2729], ["H", 0.0, 0.8333, 0.2729], ["H", 1.0, 0.3333, 0.2729], ["O", 0.244, 0.8604, 0.7929], ["O", 0.7025, 0.338, 0.8099], ["Be", 0.456, 0.9568, 0.9257], ["O", 0.532, 0.2278, 0.7126], ["Hf", 0.484, 0.4939, 0.8711], ["O", 0.6647, 0.3515, 0.9589], ["O", 0.0172, 0.8312, 0.7234], ["Be", 0.1401, 0.4495, 0.9491], ["O", 0.0561, 0.7278, 0.9046], ["O", 0.44, 0.4874, 0.7694], ["Hf", 0.302, 0.2583, 0.7643], ["O", 0.2767, 0.0909, 0.7296], ["O", 0.5634, 0.6762, 0.8452], ["Hf", 0.0046, 0.8335, 0.9376], ["Hf", 0.5204, 0.5375, 0.7257], ["Be", 0.778, 0.9322, 0.7886], ["O", 0.9562, 0.5671, 0.7276], ["O", 0.7965, 0.1585, 0.9591], ["O", 0.1681, 0.5499, 0.7389], ["Be", 0.5982, 0.181, 0.8114], ["O", 0.6243, 0.0002, 0.7313], ["Be", 0.2361, 0.7196, 0.9448], ["O", 0.7827, 0.984, 0.8776], ["O", 0.914, 0.7993, 0.8491], ["O", 0.3825, 0.2943, 0.9013], ["O", 0.6351, 0.8066, 0.6798], ["O", 0.8613, 0.2119, 0.9037], ["Hf", 0.4619, 0.7574, 0.8829], ["O", 0.3344, 0.3446, 0.7221], ["O", 0.549, 0.0478, 0.791], ["O", 0.0818, 0.0034, 0.9647], ["O", 0.3364, 0.2112, 0.9573], ["O", 0.719, 0.7179, 0.7268], ["O", 0.5465, 0.4835, 0.6812], ["Hf", 0.7361, 0.7023, 0.8198], ["O", 0.383, 0.3383, 0.8412], ["O", 0.4457, 0.6734, 0.7339], ["O", 0.5478, 0.8932, 0.846], ["O", 0.7223, 0.5696, 0.7873], ["O", 0.9909, 0.454, 0.958], ["Hf", 0.981, 0.2353, 0.7614], ["O", 0.8047, 0.0774, 0.7776], ["Be", 0.7383, 0.7597, 0.6928], ["Be", 0.3844, 0.1402, 0.7035], ["O", 0.3198, 0.16, 0.6751], ["O", 0.7124, 0.3512, 0.6761], ["O", 0.5752, 0.544, 0.9576], ["Be", 0.7117, 0.53, 0.9476], ["O", 0.8544, 0.2487, 0.8459], ["Hf", 0.9522, 0.9703, 0.8775], ["O", 0.3293, 0.5558, 0.8685], ["Be", 0.5946, 0.6762, 0.9397], ["O", 0.885, 0.889, 0.7991], ["Hf", 0.1433, 0.6559, 0.7009], ["Hf", 0.2637, 0.1637, 0.8619], ["O", 0.7556, 0.5017, 0.9157], ["Be", 0.5267, 0.7607, 0.8211], ["Hf", 0.8691, 0.6155, 0.879], ["Hf", 0.3085, 0.5629, 0.7699], ["O", 0.5341, 0.1186, 0.8434], ["O", 0.4874, 0.0439, 0.9562], ["Be", 0.9928, 0.3252, 0.6873], ["O", 0.144, 0.9983, 0.8992], ["Be", 0.5956, 0.295, 0.7452], ["O", 0.122, 0.2998, 0.6765], ["Hf", 0.7729, 0.0165, 0.9291], ["O", 0.1819, 0.3482, 0.7799], ["Be", 0.6327, 0.4054, 0.7915], ["Hf", 0.9115, 0.4226, 0.8195], ["Hf", 0.8519, 0.6557, 0.7452], ["Hf", 0.3992, 0.9243, 0.822], ["Hf", 0.0433, 0.3553, 0.8778], ["O", 0.6715, 0.8299, 0.9552], ["O", 0.6392, 0.7992, 0.7968], ["O", 0.6781, 0.5436, 0.8577], ["Hf", 0.1621, 0.1689, 0.6991], ["O", 0.5366, 0.0153, 0.6779], ["O", 0.9439, 0.3113, 0.7233], ["O", 0.1061, 0.4704, 0.8387], ["O", 0.2544, 0.9735, 0.8457], ["Hf", 0.8282, 0.3593, 0.9269], ["O", 0.1459, 0.315, 0.9646], ["Be", 0.0024, 0.8379, 0.6874], ["O", 0.081, 0.0605, 0.8393], ["O", 0.2626, 0.609, 0.9601], ["Hf", 0.1878, 0.9025, 0.7509], ["O", 0.3353, 0.7911, 0.9165], ["O", 0.9716, 0.4113, 0.7777], ["O", 0.9384, 0.5931, 0.8376], ["O", 0.8433, 0.7298, 0.6758], ["O", 0.3256, 0.701, 0.6773], ["O", 0.359, 0.6794, 0.8096], ["O", 0.8622, 0.7875, 0.9041], ["O", 0.5826, 0.957, 0.9075], ["Hf", 0.4884, 0.215, 0.9296], ["O", 0.2992, 0.8356, 0.7257], ["Be", 0.6594, 0.0855, 0.7636], ["O", 0.0283, 0.9922, 0.6766], ["Hf", 0.6991, 0.1854, 0.7044], ["O", 0.6457, 0.2301, 0.9019], ["O", 0.1511, 0.3973, 0.9165], ["O", 0.0739, 0.148, 0.7394], ["O", 0.8513, 0.6709, 0.9614], ["O", 0.0019, 0.7599, 0.7769], ["Hf", 0.6846, 0.1092, 0.87], ["Be", 0.9975, 0.4648, 0.743], ["Be", 0.6193, 0.3917, 0.6955], ["O", 0.1104, 0.7882, 0.6742], ["O", 0.7024, 0.2394, 0.7495], ["O", 0.1909, 0.0592, 0.7838], ["O", 0.538, 0.6532, 0.907], ["O", 0.847, 0.1925, 0.6752], ["O", 0.6636, 0.4626, 0.7309], ["O", 0.9465, 0.4661, 0.8907], ["Be", 0.2573, 0.6014, 0.8412], ["O", 0.0369, 0.4822, 0.6749], ["O", 0.3909, 0.0363, 0.9054], ["Hf", 0.1695, 0.2117, 0.93], ["O", 0.5, 0.2898, 0.7738], ["Hf", 0.4878, 0.8419, 0.7059], ["Hf", 0.2319, 0.8676, 0.8867], ["Hf", 0.0736, 0.9018, 0.8122], ["O", 0.162, 0.7979, 0.9585], ["O", 0.1174, 0.2078, 0.882], ["O", 0.9634, 0.0467, 0.9243], ["O", 0.288, 0.7594, 0.8576]]}, "structure_after_r2scan": {"lattice_angstrom": [[9.567, 5.524, 0.0], [-9.567, 5.524, 0.0], [0.0, 0.0, 44.149]], "sites_fractional": [["Ga", 0.0015, 0.4984, 0.6343], ["Ga", 0.1616, 0.8288, 0.6338], ["Ga", 0.0013, 0.999, 0.6348], ["Ga", 0.1622, 0.3322, 0.6349], ["Ga", 0.3318, 0.6685, 0.6359], ["Ga", 0.3335, 0.1654, 0.6338], ["Ga", 0.5055, 0.4959, 0.6393], ["Ga", 0.6612, 0.8295, 0.6369], ["Ga", 0.5033, 0.0025, 0.6357], ["Ga", 0.6746, 0.3367, 0.635], ["Ga", 0.8345, 0.6736, 0.6358], ["Ga", 0.8332, 0.1667, 0.6342], ["N", 0.1671, 0.6651, 0.6198], ["N", 0.3331, 0.9968, 0.6216], ["N", 0.167, 0.1681, 0.6204], ["N", 0.3367, 0.4998, 0.6243], ["N", 0.4994, 0.8339, 0.6213], ["N", 0.5034, 0.3327, 0.6215], ["N", 0.6627, 0.6642, 0.6217], ["N", 0.8308, 0.9963, 0.6223], ["N", 0.6673, 0.1677, 0.6201], ["N", 0.8382, 0.5075, 0.6214], ["N", 0.9999, 0.8351, 0.6191], ["N", 0.999, 0.332, 0.6191], ["Ga", 0.1668, 0.6664, 0.5763], ["Ga", 0.3335, 0.9993, 0.5769], ["Ga", 0.1663, 0.1668, 0.5765], ["Ga", 0.3347, 0.5002, 0.5781], ["Ga", 0.5002, 0.8335, 0.5771], ["Ga", 0.5009, 0.3342, 0.5772], ["Ga", 0.6658, 0.6661, 0.5775], ["Ga", 0.8327, 0.999, 0.5773], ["Ga", 0.6666, 0.1669, 0.5765], ["Ga", 0.8344, 0.5018, 0.577], ["Ga", 0.9996, 0.8333, 0.576], ["Ga", 1.0, 0.3332, 0.5759], ["N", 0.0, 0.5, 0.5622], ["N", 0.1667, 0.8333, 0.5622], ["N", 0.0, 0.0, 0.5622], ["N", 0.1667, 0.3333, 0.5622], ["N", 0.3333, 0.6667, 0.5622], ["N", 0.3333, 0.1667, 0.5622], ["N", 0.5, 0.5, 0.5622], ["N", 0.6667, 0.8333, 0.5622], ["N", 0.5, 0.0, 0.5622], ["N", 0.6667, 0.3333, 0.5622], ["N", 0.8333, 0.6667, 0.5622], ["N", 0.8333, 0.1667, 0.5622], ["Ga", 0.0, 0.5, 0.5179], ["Ga", 0.1667, 0.8333, 0.5179], ["Ga", 0.0, 0.0, 0.5179], ["Ga", 0.1667, 0.3333, 0.5179], ["Ga", 0.3333, 0.6667, 0.5179], ["Ga", 0.3333, 0.1667, 0.5179], ["Ga", 0.5, 0.5, 0.5179], ["Ga", 0.6667, 0.8333, 0.5179], ["Ga", 0.5, 0.0, 0.5179], ["Ga", 0.6667, 0.3333, 0.5179], ["Ga", 0.8333, 0.6667, 0.5179], ["Ga", 0.8333, 0.1667, 0.5179], ["N", 0.1667, 0.6667, 0.5034], ["N", 0.3333, 1.0, 0.5034], ["N", 0.1667, 0.1667, 0.5034], ["N", 0.3333, 0.5, 0.5034], ["N", 0.5, 0.8333, 0.5034], ["N", 0.5, 0.3333, 0.5034], ["N", 0.6667, 0.6667, 0.5034], ["N", 0.8333, 1.0, 0.5034], ["N", 0.6667, 0.1667, 0.5034], ["N", 0.8333, 0.5, 0.5034], ["N", 0.0, 0.8333, 0.5034], ["N", 1.0, 0.3333, 0.5034], ["Ga", 0.1667, 0.6667, 0.459], ["Ga", 0.3333, 1.0, 0.459], ["Ga", 0.1667, 0.1667, 0.459], ["Ga", 0.3333, 0.5, 0.459], ["Ga", 0.5, 0.8333, 0.459], ["Ga", 0.5, 0.3333, 0.459], ["Ga", 0.6667, 0.6667, 0.459], ["Ga", 0.8333, 1.0, 0.459], ["Ga", 0.6667, 0.1667, 0.459], ["Ga", 0.8333, 0.5, 0.459], ["Ga", 0.0, 0.8333, 0.459], ["Ga", 1.0, 0.3333, 0.459], ["N", 0.0, 0.5, 0.4445], ["N", 0.1667, 0.8333, 0.4445], ["N", 0.0, 0.0, 0.4445], ["N", 0.1667, 0.3333, 0.4445], ["N", 0.3333, 0.6667, 0.4445], ["N", 0.3333, 0.1667, 0.4445], ["N", 0.5, 0.5, 0.4445], ["N", 0.6667, 0.8333, 0.4445], ["N", 0.5, 0.0, 0.4445], ["N", 0.6667, 0.3333, 0.4445], ["N", 0.8333, 0.6667, 0.4445], ["N", 0.8333, 0.1667, 0.4445], ["Ga", 0.0, 0.5, 0.4002], ["Ga", 0.1667, 0.8333, 0.4002], ["Ga", 0.0, 0.0, 0.4002], ["Ga", 0.1667, 0.3333, 0.4002], ["Ga", 0.3333, 0.6667, 0.4002], ["Ga", 0.3333, 0.1667, 0.4002], ["Ga", 0.5, 0.5, 0.4002], ["Ga", 0.6667, 0.8333, 0.4002], ["Ga", 0.5, 0.0, 0.4002], ["Ga", 0.6667, 0.3333, 0.4002], ["Ga", 0.8333, 0.6667, 0.4002], ["Ga", 0.8333, 0.1667, 0.4002], ["N", 0.1667, 0.6667, 0.3857], ["N", 0.3333, 1.0, 0.3857], ["N", 0.1667, 0.1667, 0.3857], ["N", 0.3333, 0.5, 0.3857], ["N", 0.5, 0.8333, 0.3857], ["N", 0.5, 0.3333, 0.3857], ["N", 0.6667, 0.6667, 0.3857], ["N", 0.8333, 1.0, 0.3857], ["N", 0.6667, 0.1667, 0.3857], ["N", 0.8333, 0.5, 0.3857], ["N", 0.0, 0.8333, 0.3857], ["N", 1.0, 0.3333, 0.3857], ["H", 0.3333, 1.0, 0.3626], ["H", 0.1667, 0.1667, 0.3626], ["H", 0.3333, 0.5, 0.3626], ["H", 0.5, 0.8333, 0.3626], ["H", 0.6667, 0.6667, 0.3626], ["H", 0.6667, 0.1667, 0.3626], ["H", 0.8333, 0.5, 0.3626], ["H", 0.0, 0.8333, 0.3626], ["H", 1.0, 0.3333, 0.3626], ["Ga", 0.9979, 0.4965, 0.9992], ["Ga", 0.1666, 0.8309, 0.0001], ["Ga", 0.0081, 0.0021, 0.0019], ["Ga", 0.1659, 0.3311, 0.0048], ["Ga", 0.3248, 0.6583, 0.9995], ["Ga", 0.3279, 0.169, 0.9987], ["Ga", 0.5082, 0.504, 0.9981], ["Ga", 0.6669, 0.8335, 0.9983], ["Ga", 0.4978, 0.0068, 0.9969], ["Ga", 0.6649, 0.3325, 0.0011], ["Ga", 0.8355, 0.6684, 0.003], ["Ga", 0.832, 0.1689, 0.0001], ["N", 0.1626, 0.6631, 0.0152], ["N", 0.3311, 0.0024, 0.0132], ["N", 0.1687, 0.1674, 0.0171], ["N", 0.3399, 0.5011, 0.0141], ["N", 0.4964, 0.8344, 0.011], ["N", 0.4987, 0.3345, 0.0139], ["N", 0.6684, 0.6711, 0.015], ["N", 0.8351, 0.0003, 0.0129], ["N", 0.6635, 0.1657, 0.0146], ["N", 0.8329, 0.4982, 0.0147], ["N", 0.0026, 0.8326, 0.0159], ["N", 0.9969, 0.3321, 0.0159], ["Ga", 0.1656, 0.666, 0.0588], ["Ga", 0.3333, 0.0007, 0.0579], ["Ga", 0.1677, 0.1664, 0.0601], ["Ga", 0.3357, 0.5012, 0.0586], ["Ga", 0.4994, 0.8341, 0.0572], ["Ga", 0.4993, 0.3336, 0.0582], ["Ga", 0.6663, 0.6673, 0.0589], ["Ga", 0.8335, 1.0, 0.0581], ["Ga", 0.6657, 0.1662, 0.0586], ["Ga", 0.8338, 0.4994, 0.0589], ["Ga", 0.0009, 0.8332, 0.0595], ["Ga", 0.9987, 0.3334, 0.0594], ["N", 0.0, 0.5, 0.0733], ["N", 0.1667, 0.8333, 0.0733], ["N", 0.0, 0.0, 0.0733], ["N", 0.1667, 0.3333, 0.0733], ["N", 0.3333, 0.6667, 0.0733], ["N", 0.3333, 0.1667, 0.0733], ["N", 0.5, 0.5, 0.0733], ["N", 0.6667, 0.8333, 0.0733], ["N", 0.5, 0.0, 0.0733], ["N", 0.6667, 0.3333, 0.0733], ["N", 0.8333, 0.6667, 0.0733], ["N", 0.8333, 0.1667, 0.0733], ["Ga", 0.0, 0.5, 0.1177], ["Ga", 0.1667, 0.8333, 0.1177], ["Ga", 0.0, 0.0, 0.1177], ["Ga", 0.1667, 0.3333, 0.1177], ["Ga", 0.3333, 0.6667, 0.1177], ["Ga", 0.3333, 0.1667, 0.1177], ["Ga", 0.5, 0.5, 0.1177], ["Ga", 0.6667, 0.8333, 0.1177], ["Ga", 0.5, 0.0, 0.1177], ["Ga", 0.6667, 0.3333, 0.1177], ["Ga", 0.8333, 0.6667, 0.1177], ["Ga", 0.8333, 0.1667, 0.1177], ["N", 0.1667, 0.6667, 0.1322], ["N", 0.3333, 1.0, 0.1322], ["N", 0.1667, 0.1667, 0.1322], ["N", 0.3333, 0.5, 0.1322], ["N", 0.5, 0.8333, 0.1322], ["N", 0.5, 0.3333, 0.1322], ["N", 0.6667, 0.6667, 0.1322], ["N", 0.8333, 1.0, 0.1322], ["N", 0.6667, 0.1667, 0.1322], ["N", 0.8333, 0.5, 0.1322], ["N", 0.0, 0.8333, 0.1322], ["N", 1.0, 0.3333, 0.1322], ["Ga", 0.1667, 0.6667, 0.1765], ["Ga", 0.3333, 1.0, 0.1765], ["Ga", 0.1667, 0.1667, 0.1765], ["Ga", 0.3333, 0.5, 0.1765], ["Ga", 0.5, 0.8333, 0.1765], ["Ga", 0.5, 0.3333, 0.1765], ["Ga", 0.6667, 0.6667, 0.1765], ["Ga", 0.8333, 1.0, 0.1765], ["Ga", 0.6667, 0.1667, 0.1765], ["Ga", 0.8333, 0.5, 0.1765], ["Ga", 0.0, 0.8333, 0.1765], ["Ga", 1.0, 0.3333, 0.1765], ["N", 0.0, 0.5, 0.191], ["N", 0.1667, 0.8333, 0.191], ["N", 0.0, 0.0, 0.191], ["N", 0.1667, 0.3333, 0.191], ["N", 0.3333, 0.6667, 0.191], ["N", 0.3333, 0.1667, 0.191], ["N", 0.5, 0.5, 0.191], ["N", 0.6667, 0.8333, 0.191], ["N", 0.5, 0.0, 0.191], ["N", 0.6667, 0.3333, 0.191], ["N", 0.8333, 0.6667, 0.191], ["N", 0.8333, 0.1667, 0.191], ["Ga", 0.0, 0.5, 0.2353], ["Ga", 0.1667, 0.8333, 0.2353], ["Ga", 0.0, 0.0, 0.2353], ["Ga", 0.1667, 0.3333, 0.2353], ["Ga", 0.3333, 0.6667, 0.2353], ["Ga", 0.3333, 0.1667, 0.2353], ["Ga", 0.5, 0.5, 0.2353], ["Ga", 0.6667, 0.8333, 0.2353], ["Ga", 0.5, 0.0, 0.2353], ["Ga", 0.6667, 0.3333, 0.2353], ["Ga", 0.8333, 0.6667, 0.2353], ["Ga", 0.8333, 0.1667, 0.2353], ["N", 0.1667, 0.6667, 0.2498], ["N", 0.3333, 1.0, 0.2498], ["N", 0.1667, 0.1667, 0.2498], ["N", 0.3333, 0.5, 0.2498], ["N", 0.5, 0.8333, 0.2498], ["N", 0.5, 0.3333, 0.2498], ["N", 0.6667, 0.6667, 0.2498], ["N", 0.8333, 1.0, 0.2498], ["N", 0.6667, 0.1667, 0.2498], ["N", 0.8333, 0.5, 0.2498], ["N", 0.0, 0.8333, 0.2498], ["N", 1.0, 0.3333, 0.2498], ["H", 0.3333, 1.0, 0.2729], ["H", 0.1667, 0.1667, 0.2729], ["H", 0.3333, 0.5, 0.2729], ["H", 0.5, 0.8333, 0.2729], ["H", 0.6667, 0.6667, 0.2729], ["H", 0.6667, 0.1667, 0.2729], ["H", 0.8333, 0.5, 0.2729], ["H", 0.0, 0.8333, 0.2729], ["H", 1.0, 0.3333, 0.2729], ["O", 0.2414, 0.8609, 0.7924], ["O", 0.7002, 0.3401, 0.8092], ["Be", 0.452, 0.9571, 0.9252], ["O", 0.5285, 0.2294, 0.7124], ["Hf", 0.4799, 0.494, 0.8709], ["O", 0.6632, 0.3519, 0.9586], ["O", 0.0154, 0.8307, 0.723], ["Be", 0.1376, 0.4501, 0.9488], ["O", 0.0512, 0.729, 0.9038], ["O", 0.4368, 0.4877, 0.7692], ["Hf", 0.2989, 0.2589, 0.7645], ["O", 0.2729, 0.0922, 0.7296], ["O", 0.5594, 0.6787, 0.8452], ["Hf", 0.9997, 0.8318, 0.9373], ["Hf", 0.5173, 0.5377, 0.7258], ["Be", 0.773, 0.9323, 0.788], ["O", 0.9525, 0.5663, 0.7278], ["O", 0.7944, 0.1582, 0.959], ["O", 0.1659, 0.5503, 0.7388], ["Be", 0.5939, 0.1837, 0.8108], ["O", 0.6201, 0.0005, 0.7312], ["Be", 0.2339, 0.7205, 0.9445], ["O", 0.779, 0.9857, 0.8769], ["O", 0.9085, 0.8001, 0.8488], ["O", 0.3801, 0.2952, 0.9007], ["O", 0.6317, 0.8059, 0.6795], ["O", 0.8551, 0.2121, 0.9033], ["Hf", 0.46, 0.7581, 0.8824], ["O", 0.3307, 0.3447, 0.7221], ["O", 0.5449, 0.0503, 0.7905], ["O", 0.0755, 0.0048, 0.9636], ["O", 0.3335, 0.2097, 0.957], ["O", 0.717, 0.719, 0.7266], ["O", 0.5436, 0.4833, 0.6809], ["Hf", 0.7314, 0.7053, 0.8195], ["O", 0.3776, 0.3393, 0.8408], ["O", 0.4417, 0.6726, 0.7337], ["O", 0.5444, 0.8953, 0.8454], ["O", 0.7183, 0.5721, 0.7871], ["O", 0.9888, 0.4557, 0.9577], ["Hf", 0.9771, 0.2354, 0.7614], ["O", 0.7997, 0.0771, 0.7769], ["Be", 0.7356, 0.7606, 0.6927], ["Be", 0.3806, 0.1426, 0.7037], ["O", 0.3157, 0.1603, 0.675], ["O", 0.7084, 0.3515, 0.676], ["O", 0.5713, 0.5436, 0.9572], ["Be", 0.7073, 0.5291, 0.9473], ["O", 0.85, 0.2501, 0.8455], ["Hf", 0.948, 0.9715, 0.8771], ["O", 0.326, 0.5564, 0.8681], ["Be", 0.5913, 0.6764, 0.9396], ["O", 0.881, 0.8901, 0.7983], ["Hf", 0.1391, 0.6557, 0.7012], ["Hf", 0.2594, 0.1647, 0.8617], ["O", 0.749, 0.5018, 0.9151], ["Be", 0.5224, 0.7621, 0.8208], ["Hf", 0.8637, 0.616, 0.8783], ["Hf", 0.305, 0.5625, 0.77], ["O", 0.5307, 0.1226, 0.8429], ["O", 0.4852, 0.0433, 0.9558], ["Be", 0.9898, 0.3258, 0.6875], ["O", 0.1411, 0.0006, 0.8991], ["Be", 0.5927, 0.2954, 0.7451], ["O", 0.1188, 0.299, 0.6764], ["Hf", 0.768, 0.0176, 0.9285], ["O", 0.1787, 0.3485, 0.7794], ["Be", 0.6292, 0.4083, 0.7915], ["Hf", 0.9086, 0.4245, 0.8193], ["Hf", 0.8494, 0.6571, 0.7451], ["Hf", 0.3956, 0.9273, 0.8218], ["Hf", 0.0395, 0.3556, 0.8774], ["O", 0.6684, 0.8299, 0.955], ["O", 0.6336, 0.8002, 0.7963], ["O", 0.6732, 0.5442, 0.8566], ["Hf", 0.1575, 0.1682, 0.6996], ["O", 0.5337, 0.0148, 0.6775], ["O", 0.9441, 0.3132, 0.7233], ["O", 0.1028, 0.472, 0.8385], ["O", 0.2504, 0.9744, 0.8455], ["Hf", 0.8258, 0.3609, 0.9264], ["O", 0.1451, 0.3164, 0.9642], ["Be", 0.9996, 0.8376, 0.6871], ["O", 0.0767, 0.0614, 0.8391], ["O", 0.2609, 0.6102, 0.9598], ["Hf", 0.185, 0.9039, 0.751], ["O", 0.3314, 0.7921, 0.9163], ["O", 0.9691, 0.4122, 0.7778], ["O", 0.9351, 0.5956, 0.837], ["O", 0.8404, 0.7305, 0.6756], ["O", 0.3218, 0.701, 0.6771], ["O", 0.3557, 0.6791, 0.8096], ["O", 0.8588, 0.7885, 0.904], ["O", 0.5784, 0.9579, 0.9069], ["Hf", 0.4859, 0.2158, 0.9291], ["O", 0.2964, 0.8368, 0.7253], ["Be", 0.6566, 0.0869, 0.7634], ["O", 0.0258, 0.992, 0.6764], ["Hf", 0.6943, 0.1849, 0.7044], ["O", 0.6425, 0.2327, 0.9013], ["O", 0.1447, 0.3982, 0.9161], ["O", 0.0686, 0.1465, 0.7396], ["O", 0.8472, 0.6695, 0.9611], ["O", 0.9996, 0.7622, 0.7767], ["Hf", 0.6807, 0.1113, 0.8695], ["Be", 0.9955, 0.4651, 0.7432], ["Be", 0.6161, 0.393, 0.6956], ["O", 0.1068, 0.7872, 0.6738], ["O", 0.7001, 0.2406, 0.749], ["O", 0.1879, 0.0596, 0.7838], ["O", 0.5353, 0.6541, 0.9069], ["O", 0.8437, 0.1941, 0.6752], ["O", 0.6608, 0.4632, 0.7307], ["O", 0.9409, 0.4665, 0.8901], ["Be", 0.254, 0.6029, 0.8411], ["O", 0.0348, 0.4824, 0.6749], ["O", 0.3884, 0.0373, 0.905], ["Hf", 0.1645, 0.209, 0.9299], ["O", 0.4979, 0.2911, 0.7735], ["Hf", 0.4833, 0.8416, 0.7063], ["Hf", 0.2284, 0.8686, 0.8866], ["Hf", 0.0692, 0.9022, 0.8121], ["O", 0.1585, 0.798, 0.9581], ["O", 0.113, 0.2084, 0.8817], ["O", 0.9579, 0.0486, 0.9233], ["O", 0.2855, 0.7615, 0.8573]]}, "definitions": "The barrier for holes is the channel's valence edge less the insulator's, and that for electrons is the insulator's conduction edge less the channel's. By our own rule, the glass's valence edge passes over one filled level for every 20 anions, which in oxides usually puts it 0.2 to 0.7 eV under the highest, and with nitrogen can put it further. Its conduction edge passes over up to as many empty levels that are spread over fewer than ten atoms.", "run_times": ["r²SCAN and HSE06 on the channel's crystal (4 atoms): 11 s on 16 vCPUs (Intel Xeon).", "melt, quench and vibrations of the glass with PET-MAD, 6 runs (112 atoms): 1,056 to 1,323 s each on 4 vCPUs (Intel Xeon).", "r²SCAN relaxation of the glass in the DFT code, 6 runs (112 atoms): 329 to 565 s each on 16 vCPUs (Intel Xeon).", "levels of the glass in the DFT code, once with HSE06 and twice with dielectric-dependent PBE0, 6 runs (112 atoms): 555 to 1,049 s each on 16 vCPUs (Intel Xeon).", "melt and quench of the insulator on the channel with PET-MAD, 10 runs (294 atoms): 587 to 2,249 s each on 16 vCPUs (AMD EPYC, Intel Xeon).", "r²SCAN relaxation of the stack in the DFT code, 10 runs (384 atoms): 339 to 1,021 s each on 16 vCPUs (Intel Xeon)."]}